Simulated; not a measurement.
{"formula": "Y2MgPt3Si4", "space_group": "P-4m2", "property": "electric field gradients and quadrupole couplings", "method": {"name": "r²SCAN", "program": "dft", "known_error": "These runs use's own PAW data, which differ from the ground state's."}, "notes": ["The gradients are for atoms at rest. Vzz is the tensor's principal value of largest size. A coupling is the size of eQVzz/h, for the isotope's tabulated quadrupole moment Q (Stone, IAEA, INDC(NDS)-0833, 2021). A site's number counts its element's sites in the structure's order.", "Spin–orbit coupling is left out, which can move the gradients at and beside Pt. In our tests it moved some heavy elements' by next to nothing, and Bi's in Bi₂Se₃ by over half."], "caution": "Some of these results are doubtful; see the notes after them.", "values": {"sites": {"Y": {"Vzz_1e21_V_per_m2": 3.89, "asymmetry": 0.11}, "Mg": {"Vzz_1e21_V_per_m2": -0.61, "asymmetry": 0.0, "isotope": "25Mg", "quadrupole_coupling_size_MHz": 2.92, "highest_NQR_line_MHz": 0.876}, "Pt1": {"Vzz_1e21_V_per_m2": -9.26, "asymmetry": 0.0, "Vzz_axis": "along c"}, "Pt2": {"Vzz_1e21_V_per_m2": -3.52, "asymmetry": 0.76, "Vzz_axis": "along c (towards a neighbouring Si)"}, "Si1": {"Vzz_1e21_V_per_m2": -2.18, "asymmetry": 0.0}, "Si2": {"Vzz_1e21_V_per_m2": -2.27, "asymmetry": 0.0}, "Si3": {"Vzz_1e21_V_per_m2": 1.3, "asymmetry": 0.9}}}, "structure": {"cell": {"a": 4.115, "c": 10.384}, "sites": [["Y", "2g", 0, 0.5, 0.2568], ["Mg", "1a", 0, 0, 0], ["Pt", "1b", 0.5, 0.5, 0], ["Pt", "2g", 0, 0.5, 0.621], ["Si", "1c", 0.5, 0.5, 0.5], ["Si", "1d", 0, 0, 0.5], ["Si", "2g", 0, 0.5, 0.8511]], "relaxed_in": "r²SCAN", "starting_structure": "a calculated one from the Alexandria database"}, "ground_state": {"method": "r²SCAN", "program": "dft", "energy_above_hull_meV_per_atom": 15, "magnetic_order": "none"}, "notes_on_the_results": {"notes": ["By Löwdin's projections in the DFT code, Pt1's d orbitals hold 9.08 electrons, and dxy + dx²−y² − (dxz + dyz)/2 − dz² is +0.09, with z along the axis of Vzz; Pt2's d orbitals hold 8.93 electrons, and dxy + dx²−y² − (dxz + dyz)/2 − dz² is −0.02, with z along the axis of Vzz. These counts move charge from anions to cations, so they compare only between sites with like neighbours, and to about 0.03 electron. A positive imbalance makes Vzz more positive, but uneven p orbitals, which aren't counted, often outweigh it.", "The gradient at Pt1 and Pt2 is what is left of large parts that cancel.", "At Y, Mg, Si1, Si2 and Si3, a coarser mesh of k-points may change the gradient by up to a quarter, or by 0.04 × 10²¹ V/m² where it is small.", "We haven't compared a gradient at Pt1 and Pt2 with measurement, so the known error doesn't cover it.", "Where the asymmetry is near 1, Vzz's sign and axis say little."]}, "run_times": {"this_property": ["r²SCAN single point with electric field gradients (10 atoms, 2,250 k-points): 2.5 min on 4 vCPUs (Intel Xeon).", "r²SCAN single point with electric field gradients on a coarser k-mesh as a check (10 atoms, 1,024 k-points): 78 s on 4 vCPUs (Intel Xeon).", "r²SCAN single point (10 atoms, 486 k-points): 23 s on 4 vCPUs (AMD EPYC).", "Together these used 17 vCPU-minutes."]}}